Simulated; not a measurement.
{"series": "Knocking Cl, kicked with any ligands of its own, off bare Cu(110), along the normal, after a modification (added Cl)", "what_changes": "the coverage, and with it the site", "about": "These values are gathered from the members' own records, and the series may have further members that aren't given here. A pair of members is compared in the methods that have both. The methods disagree on it if two put it in opposite orders, each by more than any stated margin, and it's otherwise too close to tell if one is within that margin. Signs are counted likewise. A percentage is null where the mean size is within the margin. Agreement between methods doesn't show that they're right.", "quantities": [{"quantity": "the least kick that takes it off, in eV", "methods_and_checks": ["Molecular dynamics in r²SCAN in VASP, on few k-points, with each threshold found to within 3%. Where surfaces are compared, each has one site, chosen for its few bonds to the host, and beside a foreign atom if any is. It needn't be the easiest site. A group's atoms all get the same velocity, and the threshold for a recoil of just one of them could be quite different. A sample was searched again in other functionals. Three thresholds in r²SCAN were checked against electron-beam damage. A threshold's largest part is the energy to free an atom, which was checked by 24 elements' cohesive energies, without zero-point or spin–orbit terms. In r²SCAN those are a mean of 0.36 eV (6%) off, and the differences between elements 0.51 eV (25%), of which 94% have the right sign. The three thresholds meet the marks that were set beforehand, but those differences miss theirs, of 20%, so a comparison between elemental solids is rough."], "members": [{"member": "1 in the cell, or 1.4 per nm²: Cl from atom 64, with 2 bonds to Cu", "note": "Its own record lists doubts.", "r²SCAN": 3.89}, {"member": "2 in the cell, or 2.8 per nm²: Cl from atom 64, with 2 bonds to Cu", "r²SCAN": 3.91}, {"member": "4 in the cell, or 5.6 per nm²: Cl from atom 64, with 2 bonds to Cu", "r²SCAN": 3.91}, {"member": "6 in the cell, or 8.4 per nm²: Cl from atom 66, with 2 bonds to Cu", "r²SCAN": 3.86}, {"member": "8 in the cell, or 11.2 per nm²: Cl from atom 66, with 2 bonds to Cu", "r²SCAN": 4.61}, {"member": "12 in the cell, or 16.7 per nm²: Cl from atom 73, with 2 bonds to Cu", "note": "It probably has to squeeze past another atom. Its own record lists doubts.", "r²SCAN": 5.57}]}, {"quantity": "the frozen removal energy, in eV", "methods_and_checks": ["In VASP, on few k-points. The energy to take the kicked atoms far away with every atom frozen, theirs and the slab's, as single points on the r²SCAN structure. The slab and the free atoms are each neutral, and each the lowest that a few starting spins led to. The other methods start from r²SCAN's electronic states, and only rVV10 has long-range dispersion. Nothing relaxes, so it's more than a desorption energy. It can't be measured."], "members": [{"member": "1 in the cell, or 1.4 per nm²: Cl from atom 64, with 2 bonds to Cu", "note": "Its own record lists doubts.", "r²SCAN": 3.73, "r²SCAN+rVV10": 3.86, "PBEsol": 3.91, "RPBE": 3.2}, {"member": "2 in the cell, or 2.8 per nm²: Cl from atom 64, with 2 bonds to Cu", "r²SCAN": 3.73, "r²SCAN+rVV10": 3.88, "PBEsol": 3.91, "RPBE": 3.18}, {"member": "4 in the cell, or 5.6 per nm²: Cl from atom 64, with 2 bonds to Cu", "r²SCAN": 3.67, "r²SCAN+rVV10": 3.83, "PBEsol": 3.85, "RPBE": 3.11}, {"member": "6 in the cell, or 8.4 per nm²: Cl from atom 66, with 2 bonds to Cu", "r²SCAN": 3.5, "r²SCAN+rVV10": 3.7, "PBEsol": 3.72, "RPBE": 2.86}, {"member": "8 in the cell, or 11.2 per nm²: Cl from atom 66, with 2 bonds to Cu", "r²SCAN": 3.52, "r²SCAN+rVV10": 3.67, "PBEsol": 3.77, "RPBE": 3.0}, {"member": "12 in the cell, or 16.7 per nm²: Cl from atom 73, with 2 bonds to Cu", "note": "Its own record lists doubts.", "r²SCAN": 4.48, "r²SCAN+rVV10": 4.66, "PBEsol": 4.71, "RPBE": 3.82}], "agreement": {"margin": 0.1, "all methods": {"on_each_member's_sign": {"agree": 6, "disagree": 0}, "on_each_pair's_order": {"agree": 10, "disagree": 0, "too_close_to_tell": 5}}, "r²SCAN+rVV10 against r²SCAN": {"on_each_member's_sign": {"agree": 6, "disagree": 0}, "on_each_pair's_order": {"agree": 11, "disagree": 0, "too_close_to_tell": 4}, "mean_difference": 0.162, "mean_absolute_difference_as_percent_of_the_mean_size": 4.3, "mean_absolute_difference_in_changes_between_members_as_percent_of_their_mean_size": 8.1}, "PBEsol against r²SCAN": {"on_each_member's_sign": {"agree": 6, "disagree": 0}, "on_each_pair's_order": {"agree": 10, "disagree": 0, "too_close_to_tell": 5}, "mean_difference": 0.207, "mean_absolute_difference_as_percent_of_the_mean_size": 5.5, "mean_absolute_difference_in_changes_between_members_as_percent_of_their_mean_size": 9.7}, "RPBE against r²SCAN": {"on_each_member's_sign": {"agree": 6, "disagree": 0}, "on_each_pair's_order": {"agree": 11, "disagree": 0, "too_close_to_tell": 4}, "mean_difference": -0.577, "mean_absolute_difference_as_percent_of_the_mean_size": 15.3, "mean_absolute_difference_in_changes_between_members_as_percent_of_their_mean_size": 18.6}}}]}